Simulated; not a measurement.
{"formula": "SnF4", "space_group": "I4/mmm", "property": "lattice thermal conductivity", "of": {"temperature_K": 600}, "method": {"name": "the phonons' Boltzmann equation with three-phonon, four-phonon and isotope scattering, and wave-like tunnelling between branches, on forces from r²SCAN+rVV10", "program": "The DFT code, phono3py 4.13 and FourPhonon 1.3, with our own scripts for the force constants", "known_error": "In our test of r²SCAN+rVV10 near 300 K on 14 crystals of layers or chains, and none of molecules, it was typically a factor of 1.4 from the measured value, and mostly too high."}, "notes": ["The conductivity is a mean over directions, for the perfect lattice as it is at 0 K, whether or not that survives to this temperature.", "The force constants were fitted to the forces in 102 randomly displaced supercells, with Born charges found by perturbation theory with r²SCAN.", "The strongest bonds set the cubic forces' share, which says little of a loosely held atom.", "The carriers' medians are weighted by the heat that each mode carries, and that of the free path needn't be the product of the other two. These medians follow whichever modes still carry the heat, so more scattering can raise them.", "Branches are counted from the lowest at each wavevector.", "The phonons' mesh has 2,366 wavevectors, and a listed mode's share of the heat is that of all its equivalent wavevectors together. The modes nearest Γ also stand for the longer waves that the mesh misses, so their shares, and those of the lowest frequencies, depend on the mesh. The four-phonon rates are sampled at random, so the lifetime and share of a mode that is scattered mostly that way can be far off.", "Tunnelling between branches is in the conductivity, and is left out of the shares of the heat and of the medians.", "The grains' walls are taken to scatter every phonon.", "An element's sites are numbered in the order in which the structure lists them.", "Wavevectors q are in the reciprocal axes of the conventional cell.", "The values leave out spin–orbit coupling.", "The remaining notes are on the crystal's structure and ground state.", "The gap of a halide in r²SCAN+rVV10 is typically 25 to 35% too narrow, by our tests."], "caution": "Some of these results are doubtful; see the notes after them.", "structure": {"cell": {"a": 4.062, "c": 7.67}, "sites": [["Sn", "2a", 0, 0, 0], ["F", "4c", 0, 0.5, 0], ["F", "4e", 0, 0, 0.2462]], "relaxed_in": "r²SCAN+rVV10", "starting_structure": "a measured one from the Crystallography Open Database"}, "values": {"conductivity_W_per_m_K": 2.9, "conductivity_by_axis_W_per_m_K": {"a": 3.8, "b": 3.8, "c": null}, "isotopically_pure_conductivity_W_per_m_K": 2.9, "conductivity_in_100_nm_grains_W_per_m_K": 2.7, "frequency_below_which_heat_is_carried_in_100_nm_grains_cm-1": {"50%": 81, "90%": 205}, "percent_of_heat_by_the_lowest_three_branches_in_100_nm_grains": 76, "lattice_thermal_diffusivity_mm2_per_s": 0.95, "isochoric_heat_capacity_MJ_per_m3_K": 3.09, "heat_carriers": {"median_free_path_nm": 4.8, "median_speed_km_per_s": 5.0, "median_lifetime_ps": 1.0, "percent_of_heat_capacity_that_carries_half_the_heat": 2.5}, "frequency_below_which_heat_is_carried_cm-1": {"50%": 79, "90%": 201}, "percent_of_heat_by_frequency_cm-1": {"0 to 50": 11, "50 to 100": 51, "100 to 150": 18, "150 to 200": 10, "200 to 250": 5, "250 to 300": 2, "over 300": 3}, "percent_of_heat_by_branch": {"1": 17, "2": 35, "3": 26, "4": 3, "5": 3, "6": 4, "7 to 15": 13}, "modes_that_carry_the_most_heat": [{"branch": 3, "at": "q = (1/13, 0, 1/7)", "equivalent_wavevectors": 8, "frequency_cm-1": 51, "speed_km_per_s": 7.3, "lifetime_ps": 3.8, "percent_of_heat": 2.9}, {"branch": 2, "at": "q = (2/13, 1/13, 1/7)", "equivalent_wavevectors": 16, "frequency_cm-1": 56, "speed_km_per_s": 6.5, "lifetime_ps": 2.5, "percent_of_heat": 2.3}, {"branch": 3, "at": "q = (1/13, 0, 0)", "equivalent_wavevectors": 4, "frequency_cm-1": 49, "speed_km_per_s": 7.6, "lifetime_ps": 4.6, "percent_of_heat": 2.2}, {"branch": 3, "at": "q = (1/13, 1/13, 1/7)", "equivalent_wavevectors": 8, "frequency_cm-1": 55, "speed_km_per_s": 5.6, "lifetime_ps": 4.3, "percent_of_heat": 1.7}, {"branch": 2, "at": "q = (2/13, 1/13, 2/7)", "equivalent_wavevectors": 16, "frequency_cm-1": 61, "speed_km_per_s": 6.2, "lifetime_ps": 2.0, "percent_of_heat": 1.6}, {"branch": 2, "at": "q = (3/13, 1/13, 1/7)", "equivalent_wavevectors": 16, "frequency_cm-1": 61, "speed_km_per_s": 6.1, "lifetime_ps": 1.9, "percent_of_heat": 1.5}, {"branch": 2, "at": "q = (2/13, 1/13, 0)", "equivalent_wavevectors": 8, "frequency_cm-1": 54, "speed_km_per_s": 6.7, "lifetime_ps": 2.8, "percent_of_heat": 1.4}, {"branch": 3, "at": "q = (1/13, 0, 2/7)", "equivalent_wavevectors": 8, "frequency_cm-1": 57, "speed_km_per_s": 6.6, "lifetime_ps": 2.6, "percent_of_heat": 1.3}], "heat_capacity_weighted_anharmonic_linewidth_percent_of_frequency": 7.5, "that_linewidth_without_four_phonon_scattering_percent": 4.6, "cubic_forces_at_classical_thermal_displacements_percent_of_harmonic": 26, "four_phonon_percent_of_heat_carrying_phonons_scattering": 24, "tunnelling_percent_of_conductivity": 17}, "ground_state": {"method": "r²SCAN+rVV10", "program": "dft", "energy_above_hull_meV_per_atom": 0, "magnetic_order": "none"}, "notes_on_the_results": {"notes": ["The lowest value by direction isn't settled, since much of it is tunnelling between modes, which this method overestimates across weakly bound layers or chains. So only the highest counts as a value.", "The conductivity would be 33% higher without four-phonon scattering, and unchanged in the relaxation-time approximation.", "Our own correction for the longest sound waves, which phono3py's mesh samples poorly, gives 5% of the conductivity.", "Tunnelling isn't calculated again for the mean values without four-phonon scattering, with one isotope of each element and in grains, but is held at 0.51 W/(m K).", "By the fitted force constants, the lowest optical mode at Γ is 140 cm⁻¹, moving the atoms mostly perpendicular to c, with 71% of its kinetic energy on F (65% on F2) and 29% on Sn; and the lowest mode of the waves that double the cell, at the zone-boundary point q = (0, 0, 1), is 52 cm⁻¹, moving the atoms mostly perpendicular to c, with 84% of its kinetic energy on Sn and 16% on F (11% on F1).", "At 600 K its phonons are strongly damped. Heat then also shifts their frequencies, which is left out, and can change the value by a third or more.", "A separate calculation of its harmonic spectrum, by frozen waves, found no imaginary mode at its own wavevectors.", "The remaining notes are on the crystal's structure and ground state.", "Learned potentials relaxed some other structures of this formula and put them higher, and DFT didn't calculate them, so one may still be lower."]}, "run_times": {"this_property": ["Drawing of randomly displaced supercells: 1 s on 4 vCPUs (AMD EPYC).", "r²SCAN+rVV10 single point, 104 runs: from 6 s (20 atoms, 12 k-points) to 17 s (30 atoms, 12 k-points) on 4 vCPUs (AMD EPYC), summing to 18 min.", "r²SCAN+rVV10 single point, 2 runs (30 atoms, 20 k-points): 7 to 8 s each on 16 vCPUs (AMD EPYC).", "r²SCAN DFPT permittivity and Born charges with their ground state (5 atoms, 128 k-points, further k-points of its own for the field's response): 8 s on 4 vCPUs (AMD EPYC).", "phono3py and FourPhonon, phonon Boltzmann transport with three-phonon scattering and randomly sampled four-phonon processes, after a fit of force constants to given forces (5 atoms, 2,366 three-phonon q-points): 2.7 min on 16 vCPUs (AMD EPYC).", "Together these used 2.0 vCPU-hours."]}}